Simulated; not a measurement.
{"formula": "Ba2PaIrO6", "space_group": "Fm-3m", "property": "band gap", "method": {"name": "HSE06, without phonons or spin–orbit coupling, but for the values that name the coupling", "program": "dft", "known_error": "In our three tests on gaps that end in an empty f level, HSE06 without spin–orbit coupling lay 0 to 1.1 eV above the measured optical gap."}, "notes": ["If this gap lies between the filled and the empty d levels of Ir, excitations within that shell can absorb light far below it.", "The change that spin–orbit coupling makes to the gap is from HSE06 made self-consistent with it.", "The remaining notes are on the crystal's structure and ground state.", "Few compounds of Pa have been made, so a missing competing phase is likelier than usual."], "values": {"band_gap_eV": 3.15, "gap_type": "direct", "valence_top_at": "X", "conduction_bottom_at": "X", "least_direct_gap_eV": 3.15, "band_gap_with_spin_orbit_eV": 2.88, "least_direct_gap_with_spin_orbit_eV": 2.88}, "structure": {"cell": {"a": 8.43}, "sites": [["Ba", "8c", 0.25, 0.25, 0.25], ["Pa", "4a", 0, 0, 0], ["Ir", "4b", 0.5, 0.5, 0.5], ["O", "24e", 0.2564, 0, 0]], "relaxed_in": "r²SCAN", "starting_structure": "a calculated one from the Alexandria database"}, "ground_state": {"method": "r²SCAN", "program": "dft", "energy_above_hull_meV_per_atom": 12, "band_gap_eV": 1.7, "band_gap_with_spin_orbit_eV": 1.43, "magnetic_order": "none"}, "run_times": {"this_property": ["HSE06 single point with band energies, 2 runs (10 atoms, bands at 1 k-point): 12 s (4×4×4 k-mesh) and 13 s (3×3×3 k-mesh) on 16 vCPUs.", "HSE06+SOC single point with band energies (10 atoms, 3×3×3 k-mesh, bands at 1 k-point): 51 s on 16 vCPUs (Intel Xeon).", "Together these used 20 vCPU-minutes."]}}